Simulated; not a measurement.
{"material": "amorphous Al₁O₀.₃₃N₀.₇₈ on monolayer WS₂", "family": "amorphous insulators on monolayer channels", "design": {"channel": "WS2", "host": "Al", "guest": null, "share": 0.4, "nitrogen": 0.7}, "what": "one periodic stack of amorphous Al₁O₀.₃₃N₀.₇₈ and monolayer WS₂, with two interfaces", "formula": "Al72W12H8N58O25S24", "method": "A stack is periodic, with one perfect trigonal prismatic sheet of 12 formula units between the two faces of a film of the insulator. The film was melted and quenched alone by the learned potential PET-MAD, with every mass set to 25 u, and four hydrogens on each face, which extra anions balance (two H₂O in an oxide). Restraints kept it within 21 Å, the anions apart, and each hydrogen on an anion near its face. That potential, with D3's dispersion, laid the sheet on the film and set the stack's height. Then r²SCAN+rVV10 relaxed its atoms for up to about eight steps at Γ, and r²SCAN at one other k-point lined up the sheet and the film's middle by the potentials at their atoms. The insulator's edges are medians over 6 cells of the glass alone, which PET-MAD quenched and r²SCAN relaxed. They are from PBE0 with 1/ε∞ of exact exchange, in one snapshot of PET-MAD's zero-point and 300 K vibrations. The sheet is cut from the 2H crystal, as r²SCAN+rVV10 relaxes that. Its edges are the free sheet's in HSE06, each moved as spin–orbit coupling moves r²SCAN's. The code is our DFT code, but for the crystal, the spin–orbit shifts and the glass's ε∞, which are VASP's.", "check_against_measurements": {"summary": "This method failed its check, against 20 barriers for holes by photoemission on MoS₂ and WS₂ of one or more layers. A change of insulator was 1.31 eV off (root mean square), where 0.5 was allowed and predicting no change gives 1.28. The values were 1.0 eV off, and the worst, one each of TiO₂ and ZnO, 2.5 eV. Three changes of channel on silica were 0.95 eV off, against 0.57. Six conduction edges by internal photoemission were from 0.4 eV too low to 1.4 eV too high. These figures are from before hydrogen was tethered to the anions in the melt. The channel's gap, which the barrier for electrons subtracts, is unchecked, as are the density, the permittivity and the bonds.", "properties": {}}, "caveats": ["The barriers rest on the dipoles of the film's faces, which the potential and the assumed amount of hydrogen set, and the standard errors leave that out. The potential feels no long-range field, and nothing keeps a film unpolarised. So a stack's barriers are for the film's middle, between faces whose own can differ by 2 eV. An insulator that is grown on a sheet may meet it quite differently, and its screening of the sheet's gap isn't included.", "A stack has a gap if r²SCAN gives it over 0.3 eV at its one k-point. The others are averaged in, and the mean is unsound if they are the majority.", "By our own rule, a cell is partly crystallised if its cations' strongest Bragg peak is over half a perfect crystal's. Glassy ones have 0.15 to 0.4 of it, and some lie between.", "The hybrid's gaps of these glasses can miss those of real films by about 2 eV either way. Silica's is 9.9 eV against a measured 8.9 (Afanas'ev and Stesmans, 2000).", "The quick quench leaves defects in some films, such as molecules of water, or silicon with under four anions."], "this_stack": {"electron_barrier_ev": 1.399, "hole_barrier_ev": 0.874, "r2scan_gap_at_one_k_point_ev": 1.297}, "mean_of_all_stacks": {"electron_barrier_ev": 1.183, "hole_barrier_ev": 1.091, "percent_with_a_gap": 100.0}, "partly_crystallised": false, "strongest_bragg_peak_of_the_cations": 0.185, "closest_pair_across_without_hydrogen": {"atoms": "S–N", "angstrom": 3.02}, "hydrogens_on_no_anion": 0, "quench_ps": 14.4, "structure_from_learned_potential": {"lattice_angstrom": [[10.97, 0.0, 0.0], [-5.485, 9.5, 0.0], [0.0, 0.0, 25.197]], "sites_fractional": [["W", 0.1599, 0.6727, 0.0498], ["S", 0.8247, 0.3371, 0.9878], ["S", 0.8272, 0.3382, 0.1123], ["W", 0.3265, 0.0052, 0.0506], ["S", 0.9891, 0.6708, 0.9893], ["S", 0.9925, 0.6704, 0.1124], ["W", 0.1584, 0.1702, 0.0493], ["S", 0.8266, 0.8384, 0.9881], ["S", 0.8259, 0.8376, 0.1129], ["W", 0.3266, 0.505, 0.0485], ["S", 0.9918, 0.1701, 0.9876], ["S", 0.9942, 0.1729, 0.112], ["W", 0.4944, 0.8386, 0.0508], ["S", 0.159, 0.5048, 0.9873], ["S", 0.161, 0.5066, 0.1094], ["W", 0.4918, 0.3372, 0.0498], ["S", 0.1596, 0.0031, 0.9879], ["S", 0.1593, 0.0051, 0.1122], ["W", 0.6596, 0.6714, 0.0501], ["S", 0.3255, 0.3364, 0.9869], ["S", 0.3233, 0.3384, 0.1104], ["W", 0.8266, 0.0047, 0.0507], ["S", 0.4943, 0.6728, 0.9878], ["S", 0.4914, 0.6695, 0.112], ["W", 0.6592, 0.1713, 0.0508], ["S", 0.3301, 0.8412, 0.9892], ["S", 0.3264, 0.8379, 0.1124], ["W", 0.8245, 0.503, 0.0504], ["S", 0.4929, 0.1707, 0.9881], ["S", 0.4915, 0.1717, 0.113], ["W", 0.9923, 0.8382, 0.0506], ["S", 0.6585, 0.5039, 0.9879], ["S", 0.6585, 0.5045, 0.1119], ["W", 0.9922, 0.3375, 0.0493], ["S", 0.6604, 0.0052, 0.9886], ["S", 0.6603, 0.0054, 0.1132], ["Al", 0.5145, 0.1387, 0.8299], ["N", 0.439, 0.5971, 0.4018], ["N", 0.7264, 0.4801, 0.6399], ["N", 0.929, 0.1122, 0.4215], ["Al", 0.7469, 0.4765, 0.8242], ["Al", 0.7661, 0.7858, 0.285], ["Al", 0.7632, 0.1775, 0.6462], ["N", 0.4258, 0.2437, 0.3173], ["N", 0.3981, 0.6565, 0.6952], ["Al", 0.4993, 0.0955, 0.4634], ["N", 0.307, 0.4627, 0.3133], ["N", 0.1818, 0.7538, 0.238], ["Al", 0.2371, 0.0975, 0.316], ["O", 0.8669, 0.8985, 0.3423], ["N", 0.0926, 0.4159, 0.2235], ["O", 0.2196, 0.5075, 0.5951], ["N", 0.3568, 0.4308, 0.5047], ["Al", 0.5273, 0.744, 0.4484], ["N", 0.0207, 0.8001, 0.6621], ["Al", 0.0275, 0.3413, 0.7248], ["N", 0.3441, 0.9918, 0.8479], ["N", 0.6528, 0.9051, 0.4175], ["Al", 0.8699, 0.8009, 0.8394], ["N", 0.7993, 0.0173, 0.5292], ["N", 0.1548, 0.7004, 0.8898], ["N", 0.6835, 0.13, 0.8375], ["Al", 0.6093, 0.9679, 0.2718], ["N", 0.6142, 0.6557, 0.4863], ["Al", 0.4116, 0.6339, 0.8232], ["N", 0.7169, 0.9772, 0.6494], ["Al", 0.7034, 0.8819, 0.5819], ["Al", 0.2584, 0.4996, 0.382], ["Al", 0.0868, 0.5696, 0.2429], ["Al", 0.0378, 0.3713, 0.6041], ["O", 0.3629, 0.4688, 0.8602], ["Al", 0.1161, 0.1652, 0.4318], ["O", 0.0023, 0.0417, 0.6083], ["Al", 0.0988, 0.9334, 0.489], ["N", 0.4551, 0.0162, 0.5335], ["N", 0.9626, 0.2491, 0.6573], ["N", 0.8948, 0.2038, 0.771], ["O", 0.1519, 0.3631, 0.43], ["N", 0.6036, 0.424, 0.4083], ["Al", 0.2327, 0.2026, 0.7465], ["Al", 0.3342, 0.2505, 0.5183], ["O", 0.3947, 0.7761, 0.4762], ["Al", 0.7048, 0.511, 0.3458], ["Al", 0.2257, 0.6419, 0.7322], ["Al", 0.1488, 0.6161, 0.5662], ["Al", 0.5491, 0.3102, 0.7491], ["N", 0.1373, 0.1239, 0.5007], ["N", 0.4834, 0.0476, 0.2582], ["Al", 0.6952, 0.134, 0.7571], ["N", 0.4979, 0.8057, 0.8616], ["Al", 0.9154, 0.0655, 0.6636], ["Al", 0.4891, 0.3584, 0.6354], ["N", 0.798, 0.7656, 0.5796], ["Al", 0.3494, 0.003, 0.7216], ["N", 0.4206, 0.3304, 0.7071], ["O", 0.1293, 0.919, 0.5578], ["Al", 0.4518, 0.4166, 0.2847], ["N", 0.4155, 0.2027, 0.4673], ["N", 0.2095, 0.9122, 0.323], ["Al", 0.1049, 0.8596, 0.2593], ["Al", 0.8061, 0.9583, 0.4604], ["Al", 0.4175, 0.8398, 0.5461], ["N", 0.2111, 0.1157, 0.3866], ["N", 0.7209, 0.6209, 0.8455], ["N", 0.5092, 0.752, 0.5729], ["N", 0.6158, 0.6023, 0.3054], ["N", 0.7052, 0.1018, 0.3278], ["Al", 0.3896, 0.4887, 0.7252], ["Al", 0.9586, 0.0825, 0.7902], ["O", 0.3239, 0.0062, 0.6507], ["O", 0.2696, 0.8143, 0.7149], ["Al", 0.3189, 0.0135, 0.581], ["Al", 0.8533, 0.0602, 0.352], ["O", 0.7925, 0.5242, 0.5128], ["N", 0.5177, 0.1276, 0.752], ["O", 0.8889, 0.7767, 0.7685], ["Al", 0.7064, 0.6499, 0.7582], ["N", 0.2027, 0.0156, 0.7497], ["Al", 0.1806, 0.4178, 0.5026], ["Al", 0.5616, 0.9592, 0.3728], ["Al", 0.4298, 0.2409, 0.3962], ["Al", 0.9709, 0.2915, 0.4067], ["Al", 0.0938, 0.5384, 0.8469], ["Al", 0.8057, 0.4504, 0.58], ["Al", 0.0251, 0.8882, 0.7236], ["O", 0.9897, 0.4957, 0.302], ["O", 0.9151, 0.7952, 0.2458], ["N", 0.1691, 0.8437, 0.447], ["N", 0.0334, 0.5133, 0.7154], ["N", 0.8902, 0.4562, 0.8456], ["Al", 0.6977, 0.6329, 0.6338], ["Al", 0.8467, 0.4675, 0.697], ["N", 0.887, 0.6486, 0.3627], ["Al", 0.7438, 0.3969, 0.4487], ["Al", 0.1273, 0.3635, 0.2861], ["O", 0.1506, 0.568, 0.499], ["Al", 0.9984, 0.5698, 0.367], ["O", 0.1764, 0.6112, 0.3896], ["Al", 0.5576, 0.1718, 0.319], ["Al", 0.986, 0.8696, 0.6037], ["Al", 0.3929, 0.6198, 0.6253], ["N", 0.9053, 0.847, 0.4631], ["N", 0.465, 0.8184, 0.3164], ["O", 0.9709, 0.0232, 0.7225], ["N", 0.0608, 0.3625, 0.8635], ["N", 0.4641, 0.0573, 0.3889], ["Al", 0.5042, 0.4987, 0.445], ["O", 0.7474, 0.2701, 0.7011], ["Al", 0.9137, 0.8063, 0.3922], ["Al", 0.8443, 0.3141, 0.3262], ["N", 0.738, 0.2517, 0.585], ["Al", 0.5969, 0.8228, 0.7002], ["N", 0.5538, 0.3316, 0.8254], ["Al", 0.1887, 0.0069, 0.8278], ["Al", 0.8784, 0.2751, 0.8379], ["Al", 0.2569, 0.9616, 0.3925], ["Al", 0.1911, 0.3364, 0.8318], ["O", 0.7139, 0.8953, 0.2549], ["Al", 0.9978, 0.1158, 0.5448], ["N", 0.2052, 0.366, 0.7486], ["Al", 0.3312, 0.8627, 0.2848], ["N", 0.9862, 0.2565, 0.3317], ["N", 0.4539, 0.3437, 0.2205], ["N", 0.4244, 0.2279, 0.5796], ["Al", 0.1938, 0.8166, 0.6528], ["N", 0.5192, 0.5862, 0.7788], ["Al", 0.8059, 0.1947, 0.5256], ["O", 0.6918, 0.7218, 0.6939], ["Al", 0.4979, 0.5819, 0.5444], ["Al", 0.5276, 0.485, 0.8395], ["N", 0.685, 0.2288, 0.4832], ["Al", 0.2193, 0.7098, 0.4519], ["Al", 0.4787, 0.6519, 0.3296], ["Al", 0.7871, 0.6942, 0.5094], ["O", 0.04, 0.8722, 0.8603], ["O", 0.7314, 0.4861, 0.7489], ["Al", 0.5709, 0.203, 0.5496], ["O", 0.8225, 0.9414, 0.8311], ["Al", 0.4072, 0.1631, 0.2342], ["N", 0.2001, 0.0579, 0.2425], ["N", 0.2581, 0.6502, 0.8047], ["O", 0.6286, 0.9344, 0.7569], ["O", 0.9838, 0.504, 0.5926], ["N", 0.1453, 0.1545, 0.8179], ["Al", 0.6601, 0.949, 0.829], ["N", 0.8846, 0.3962, 0.4017], ["O", 0.7047, 0.3527, 0.3146], ["N", 0.5021, 0.5264, 0.6137], ["Al", 0.3238, 0.8176, 0.8513], ["N", 0.2624, 0.7844, 0.5905], ["N", 0.012, 0.2911, 0.5369], ["H", 0.4851, 0.3963, 0.186], ["H", 0.8993, 0.8061, 0.2084], ["H", 0.1621, 0.0995, 0.2155], ["H", 0.1455, 0.4138, 0.1911], ["H", 0.098, 0.7522, 0.8856], ["H", 0.8827, 0.4624, 0.8862], ["H", 0.5183, 0.7972, 0.9005], ["H", 0.1606, 0.6877, 0.9291]]}, "structure_after_r2scan": {"lattice_angstrom": [[10.97, 0.0, 0.0], [-5.485, 9.5, 0.0], [0.0, 0.0, 25.197]], "sites_fractional": [["W", 0.1429, 0.6958, 0.0497], ["S", 0.808, 0.3599, 0.9876], ["S", 0.8087, 0.3604, 0.1125], ["W", 0.3088, 0.0279, 0.0497], ["S", 0.9733, 0.6935, 0.9878], ["S", 0.9752, 0.6945, 0.1121], ["W", 0.1407, 0.1936, 0.0493], ["S", 0.8079, 0.8605, 0.9872], ["S", 0.809, 0.8604, 0.1123], ["W", 0.3084, 0.5269, 0.05], ["S", 0.9741, 0.1934, 0.987], ["S", 0.9752, 0.1938, 0.1124], ["W", 0.4758, 0.8611, 0.0508], ["S", 0.1418, 0.5252, 0.9883], ["S", 0.1416, 0.5298, 0.111], ["W", 0.4746, 0.3602, 0.0503], ["S", 0.1419, 0.0273, 0.9869], ["S", 0.141, 0.0272, 0.1114], ["W", 0.6423, 0.6938, 0.0501], ["S", 0.3084, 0.3602, 0.9874], ["S", 0.3059, 0.3596, 0.1118], ["W", 0.809, 0.0274, 0.0501], ["S", 0.4752, 0.6937, 0.9885], ["S", 0.4752, 0.6932, 0.1128], ["W", 0.6417, 0.1934, 0.0501], ["S", 0.3124, 0.864, 0.9883], ["S", 0.3087, 0.8618, 0.1126], ["W", 0.808, 0.5266, 0.05], ["S", 0.4757, 0.1946, 0.9875], ["S", 0.4746, 0.1924, 0.1123], ["W", 0.9747, 0.8608, 0.0494], ["S", 0.6409, 0.5262, 0.9877], ["S", 0.6426, 0.5279, 0.1123], ["W", 0.9746, 0.3596, 0.0499], ["S", 0.6418, 0.0268, 0.9879], ["S", 0.6428, 0.0276, 0.1128], ["Al", 0.5182, 0.1349, 0.8299], ["N", 0.4445, 0.5895, 0.4017], ["N", 0.7289, 0.474, 0.6398], ["N", 0.9344, 0.1072, 0.4213], ["Al", 0.7488, 0.4723, 0.8239], ["Al", 0.7687, 0.7806, 0.2841], ["Al", 0.7688, 0.1731, 0.6464], ["N", 0.4292, 0.2364, 0.3163], ["N", 0.4024, 0.6528, 0.6953], ["Al", 0.5042, 0.0947, 0.4636], ["N", 0.3105, 0.4577, 0.3133], ["N", 0.1872, 0.75, 0.2372], ["Al", 0.2379, 0.0901, 0.317], ["O", 0.8711, 0.8927, 0.341], ["N", 0.1047, 0.414, 0.2221], ["O", 0.2236, 0.5044, 0.5963], ["N", 0.3609, 0.4255, 0.5051], ["Al", 0.5333, 0.7371, 0.4479], ["N", 0.0247, 0.7952, 0.6625], ["Al", 0.0313, 0.3371, 0.725], ["N", 0.3473, 0.9891, 0.8488], ["N", 0.6594, 0.8977, 0.4163], ["Al", 0.8723, 0.7966, 0.8394], ["N", 0.8037, 0.0124, 0.529], ["N", 0.1542, 0.6977, 0.8889], ["N", 0.6869, 0.1257, 0.8377], ["Al", 0.6122, 0.9625, 0.2723], ["N", 0.6185, 0.6489, 0.4863], ["Al", 0.4141, 0.6303, 0.8229], ["N", 0.721, 0.9726, 0.6493], ["Al", 0.708, 0.8771, 0.582], ["Al", 0.2634, 0.4944, 0.3822], ["Al", 0.0967, 0.5661, 0.2425], ["Al", 0.0415, 0.3671, 0.6042], ["O", 0.3668, 0.4659, 0.8601], ["Al", 0.1214, 0.1606, 0.4321], ["O", 0.0056, 0.0358, 0.6085], ["Al", 0.1019, 0.9271, 0.4889], ["N", 0.4585, 0.0116, 0.5326], ["N", 0.9674, 0.244, 0.6572], ["N", 0.8988, 0.2001, 0.7714], ["O", 0.1572, 0.3582, 0.4299], ["N", 0.6091, 0.4186, 0.4069], ["Al", 0.2361, 0.1991, 0.7472], ["Al", 0.3386, 0.245, 0.5188], ["O", 0.4014, 0.7713, 0.4753], ["Al", 0.7099, 0.5059, 0.3447], ["Al", 0.2291, 0.6376, 0.7321], ["Al", 0.1545, 0.6129, 0.5671], ["Al", 0.5516, 0.3066, 0.7493], ["N", 0.1415, 0.1176, 0.5008], ["N", 0.4874, 0.0424, 0.2585], ["Al", 0.6989, 0.1305, 0.7573], ["N", 0.4995, 0.8021, 0.8612], ["Al", 0.9193, 0.0601, 0.6638], ["Al", 0.4944, 0.3536, 0.6356], ["N", 0.8019, 0.7605, 0.5796], ["Al", 0.3536, 0.0003, 0.7221], ["N", 0.4231, 0.3263, 0.7073], ["O", 0.1308, 0.9118, 0.5576], ["Al", 0.4534, 0.4118, 0.2844], ["N", 0.4217, 0.2038, 0.4665], ["N", 0.2139, 0.9057, 0.3234], ["Al", 0.1079, 0.8528, 0.2602], ["Al", 0.8117, 0.9533, 0.4603], ["Al", 0.423, 0.8354, 0.5453], ["N", 0.2164, 0.1093, 0.3873], ["N", 0.7239, 0.6168, 0.8458], ["N", 0.5134, 0.7468, 0.5727], ["N", 0.6192, 0.5967, 0.3046], ["N", 0.7085, 0.0956, 0.3282], ["Al", 0.3937, 0.4849, 0.7255], ["Al", 0.9617, 0.0781, 0.7906], ["O", 0.3278, 0.002, 0.6508], ["O", 0.2746, 0.811, 0.7152], ["Al", 0.3215, 0.0039, 0.5808], ["Al", 0.8563, 0.0538, 0.3526], ["O", 0.7972, 0.5194, 0.5126], ["N", 0.522, 0.1249, 0.7525], ["O", 0.8923, 0.7725, 0.7688], ["Al", 0.7099, 0.6464, 0.7581], ["N", 0.2064, 0.0125, 0.7501], ["Al", 0.1853, 0.4131, 0.503], ["Al", 0.5653, 0.953, 0.3733], ["Al", 0.4347, 0.2353, 0.3952], ["Al", 0.9759, 0.2862, 0.4068], ["Al", 0.0956, 0.5346, 0.8467], ["Al", 0.8098, 0.446, 0.5799], ["Al", 0.0292, 0.8842, 0.7239], ["O", 0.0006, 0.4899, 0.3018], ["O", 0.9169, 0.7835, 0.247], ["N", 0.1736, 0.8375, 0.4474], ["N", 0.0375, 0.5093, 0.7144], ["N", 0.8926, 0.451, 0.8438], ["Al", 0.7016, 0.6276, 0.6337], ["Al", 0.8496, 0.4623, 0.6974], ["N", 0.8923, 0.6431, 0.3616], ["Al", 0.7479, 0.3918, 0.4484], ["Al", 0.1292, 0.3607, 0.2866], ["O", 0.1575, 0.5646, 0.4997], ["Al", 0.0042, 0.5648, 0.3669], ["O", 0.1818, 0.6064, 0.39], ["Al", 0.5639, 0.1658, 0.3193], ["Al", 0.9896, 0.864, 0.604], ["Al", 0.3983, 0.6147, 0.6256], ["N", 0.9096, 0.8411, 0.4623], ["N", 0.4686, 0.8136, 0.3169], ["O", 0.9734, 0.018, 0.7229], ["N", 0.0639, 0.3597, 0.865], ["N", 0.4687, 0.0532, 0.3893], ["Al", 0.5077, 0.4895, 0.4454], ["O", 0.7529, 0.2655, 0.7013], ["Al", 0.9174, 0.8003, 0.3914], ["Al", 0.849, 0.308, 0.3266], ["N", 0.7437, 0.2469, 0.585], ["Al", 0.6007, 0.8186, 0.7005], ["N", 0.556, 0.3279, 0.8254], ["Al", 0.1921, 0.0044, 0.8281], ["Al", 0.8819, 0.2702, 0.838], ["Al", 0.2618, 0.9547, 0.3928], ["Al", 0.1939, 0.3333, 0.8326], ["O", 0.7151, 0.8892, 0.254], ["Al", 0.0023, 0.1103, 0.5449], ["N", 0.2093, 0.3623, 0.7492], ["Al", 0.3359, 0.8582, 0.2847], ["N", 0.9886, 0.2488, 0.3315], ["N", 0.4525, 0.3365, 0.2201], ["N", 0.4294, 0.2219, 0.5798], ["Al", 0.1982, 0.8126, 0.6533], ["N", 0.5231, 0.5833, 0.779], ["Al", 0.811, 0.1901, 0.5254], ["O", 0.6952, 0.7169, 0.6936], ["Al", 0.502, 0.5766, 0.5443], ["Al", 0.5311, 0.482, 0.8395], ["N", 0.6898, 0.2246, 0.4834], ["Al", 0.2252, 0.7048, 0.4522], ["Al", 0.4829, 0.6468, 0.3297], ["Al", 0.7917, 0.6889, 0.5093], ["O", 0.0426, 0.8697, 0.8607], ["O", 0.7342, 0.4822, 0.7488], ["Al", 0.5753, 0.1965, 0.5508], ["O", 0.8251, 0.9369, 0.8317], ["Al", 0.4091, 0.1592, 0.2379], ["N", 0.2009, 0.0506, 0.244], ["N", 0.2599, 0.6463, 0.8048], ["O", 0.6316, 0.9299, 0.757], ["O", 0.9878, 0.4998, 0.5916], ["N", 0.1484, 0.1516, 0.8183], ["Al", 0.6628, 0.9447, 0.8289], ["N", 0.8887, 0.3901, 0.4009], ["O", 0.7103, 0.3468, 0.3135], ["N", 0.5068, 0.5216, 0.6135], ["Al", 0.3257, 0.814, 0.8508], ["N", 0.2679, 0.7836, 0.5901], ["N", 0.0167, 0.286, 0.5368], ["H", 0.4759, 0.3859, 0.1849], ["H", 0.8964, 0.7622, 0.2095], ["H", 0.1623, 0.0933, 0.2179], ["H", 0.1689, 0.4189, 0.1924], ["H", 0.0994, 0.7513, 0.8823], ["H", 0.8839, 0.4563, 0.8844], ["H", 0.5209, 0.7941, 0.9], ["H", 0.1541, 0.6865, 0.9285]]}, "definitions": "The barrier for holes is the channel's valence edge less the insulator's, and that for electrons is the insulator's conduction edge less the channel's. By our own rule, the glass's valence edge passes over one filled level for every 20 anions, which in oxides usually puts it 0.2 to 0.7 eV under the highest, and with nitrogen can put it further. Its conduction edge passes over up to as many empty levels that are spread over fewer than ten atoms.", "run_times": ["r²SCAN and HSE06 on the channel in our DFT code, 2 runs (3 to 12 atoms): 22 to 28 s each on 16 vCPUs (AMD EPYC, Intel Xeon).", "melt, quench and vibrations of the glass with PET-MAD, 6 runs (135 atoms): 2,981 to 3,969 s each on 4 vCPUs (AMD EPYC).", "r²SCAN relaxation of the glass in our DFT code, 6 runs (135 atoms): 101 to 313 s each on 16 vCPUs (AMD EPYC, Intel Xeon).", "levels of the glass in our DFT code, once with HSE06 and twice with dielectric-dependent PBE0, 6 runs (135 atoms): 125 to 267 s each on 16 vCPUs (AMD EPYC).", "melt and quench of the film with PET-MAD, 16 runs (163 atoms): 945 to 3,179 s each on 4 vCPUs (AMD EPYC, Intel Xeon).", "relaxation of the sheet on the film with PET-MAD and D3, 16 runs (199 atoms): 283 to 2,265 s each on 4 vCPUs (AMD EPYC, Intel Xeon).", "r²SCAN+rVV10 relaxation of the stack in our DFT code, 16 runs (199 atoms): 60 to 195 s each on 16 vCPUs (AMD EPYC, Intel Xeon)."]}